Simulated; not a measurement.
{"formula": "InAl3Sb4", "space_group": "P-43m", "property": "Seebeck coefficient against doping and temperature", "of": {"carriers": "holes"}, "method": {"name": "Boltzmann equation at a constant relaxation time, on r²SCAN's bands with spin–orbit coupling and without rVV10", "program": "The DFT code and BoltzTraP2 26.3.1"}, "notes": ["BoltzTraP2 interpolated the bands from 105 k-points that symmetry leaves distinct, and misses further points near the edges by about 1 meV.", "Each mass is that of one parabolic band with as many holes and the same conductivity or Seebeck coefficient.", "While one sign of carrier conducts, the coefficient depends on how the relaxation time changes with energy, and not on its length. The second set of values has scattering in proportion to the density of states, which in doped crystals missed measurements by more, nearly always falling short, and sometimes had the wrong sign.", "Doping only moves the Fermi level in the static crystal's bands, which is crude at 10²¹ per cm³. Phonon drag and polarons are left out, and whether the crystal can be so doped or so heated isn't calculated.", "The remaining notes are on the crystal's structure and ground state.", "Without spin–orbit coupling, a narrow gap in r²SCAN+rVV10 of a compound of Sb, Te, Hg or Tl can be too wide as well as too narrow.", "With spin–orbit coupling a gap in r²SCAN+rVV10 is usually too narrow, so it needn't be nearer the real one than the gap without."], "caution": "Some of these results are doubtful; see the notes after them.", "structure": {"cell": {"a": 6.245}, "sites": [["In", "1a", 0, 0, 0], ["Al", "3c", 0, 0.5, 0.5], ["Sb", "4e", 0.2582, 0.2582, 0.2582]], "relaxed_in": "r²SCAN+rVV10", "starting_structure": "an ordered model of a disordered alloy, made by putting other elements into a structure from the Materials Project or the Crystallography Open Database and relaxing it with the learned potential PET-OMat"}, "values": {"net_doping_per_cm3": [1e+18, 1e+19, 1e+20, 1e+21], "seebeck_coefficient_microvolt_per_K": {"300 K": [439, 246, 91, 29], "600 K": [537, 341, 163, 59], "900 K": [584, 403, 217, 88]}, "seebeck_coefficient_with_scattering_by_density_of_states_microvolt_per_K": {"300 K": [384, 195, 53, 6], "600 K": [475, 280, 106, 17], "900 K": [506, 333, 149, 32]}, "conductivity_over_relaxation_time_1e18_per_ohm_m_s": {"300 K": [0.069, 0.69, 6.4, 49], "600 K": [0.064, 0.64, 6.1, 49], "900 K": [0.061, 0.6, 5.8, 48]}, "undoped_seebeck_coefficient_microvolt_per_K": {"600 K": -88, "900 K": -58}, "undoped_seebeck_coefficient_with_scattering_by_density_of_states_microvolt_per_K": {"600 K": -420, "900 K": -212}, "undoped_conductivity_over_relaxation_time_1e18_per_ohm_m_s": {"600 K": 0.00024, "900 K": 0.012}, "undoped_carriers_of_each_sign_per_cm3": {"600 K": 1600000000000000.0, "900 K": 9.2e+16}, "fermi_level_below_the_valence_band_top_eV": {"300 K": [-0.07, 0.0, 0.11, 0.41], "600 K": [-0.19, -0.07, 0.08, 0.4], "900 K": [-0.34, -0.16, 0.04, 0.39]}, "conductivity_mass_in_electron_masses": {"300 K": [0.41, 0.41, 0.44, 0.57], "600 K": [0.44, 0.44, 0.46, 0.58], "900 K": [0.47, 0.47, 0.49, 0.59]}, "seebeck_mass_in_electron_masses": {"300 K": [0.66, 0.66, 0.7, 0.95], "600 K": [0.7, 0.71, 0.74, 0.99], "900 K": [0.76, 0.77, 0.8, 1.0]}, "highest_power_factor_over_relaxation_time_1e10_W_per_m_K2_s": {"300 K": 5.6, "600 K": 17, "900 K": 37}, "doping_at_that_power_factor_per_cm3": {"300 K": 5e+19, "600 K": 3e+20, "900 K": 1e+21}, "seebeck_coefficient_at_that_power_factor_microvolt_per_K": {"300 K": 129, "600 K": 100, "900 K": 88}, "with_a_coefficient_of_at_least_100_microvolt_per_K": {"highest_power_factor_over_relaxation_time_1e10_W_per_m_K2_s": {"900 K": 36}, "doping_at_that_power_factor_per_cm3": {"900 K": 7e+20}, "seebeck_coefficient_at_that_power_factor_microvolt_per_K": {"900 K": 101}}, "gap_of_these_bands_eV": 1.0}, "ground_state": {"method": "r²SCAN+rVV10", "program": "dft", "energy_above_hull_meV_per_atom": 6, "magnetic_order": "none"}, "notes_on_the_results": {"notes": ["The undoped crystal's own electrons and holes change the coefficient by 10 μV/K or more up to 10¹⁸ per cm³ at 900 K, and the second set's often at heavier doping and lower temperature too. Those values hang on the gap, and on giving electrons and holes the same relaxation time. r²SCAN usually makes a gap too narrow. HSE06 gives these bands a gap of 1.27 eV.", "The bands have a gap of 1.00 eV, against a gap of 1.21 eV without spin–orbit coupling.", "Within 0.3 eV of their top, the valence bands have maxima at Γ (one valley, shared by 2 bands).", "The undoped values hang on the gap, and the coefficient above all on the assumption that electrons and holes have the same relaxation time. At 600 and 900 K they hold only for a perfect crystal, since a real one's defects can outnumber so few carriers. At 300 K the gap is too wide for the sums to give them.", "The highest power factor is sought among the dopings of 10¹⁷ to 10²¹ per cm³ that give the coefficient the carriers' own sign, and leave the Fermi level within 0.5 eV of the gap. At 900 K it is still rising at one of those limits. At 900 K its coefficient is under 100 μV/K in size, so the carriers' own conduction of heat would leave a poor thermoelectric."], "on_the_method": {"known_error": "In our only tests with gaps over 1 eV in r²SCAN, on three oxides and TiCoSb, whose gaps reach 2.2 eV, it fell short of all 14 measured coefficients, typically by a third."}}, "run_times": {"this_property": ["r²SCAN single point, 2 runs (8 atoms): 6 s (54 k-points) and 9 s (256 k-points) on 4 vCPUs (AMD EPYC).", "r²SCAN single point with band energies, 2 runs (8 atoms, 54 k-points): 7 s (bands at 19 k-points) and 7 s (bands at 2 k-points) on 4 vCPUs (AMD EPYC).", "r²SCAN+SOC single point with band energies, 3 runs (8 atoms, 54 k-points): from 11 s (bands at 19 k-points) to 17 s (bands at 64 k-points) on 16 vCPUs (AMD EPYC), summing to 42 s.", "r²SCAN+SOC single point with band energies (8 atoms, 54 k-points, bands at 4 k-points): 14 s on 4 vCPUs (AMD EPYC).", "BoltzTraP2, band interpolation and Boltzmann transport (8 atoms, 24 bands, 105 irreducible k-points): 14 s on 4 vCPUs (AMD EPYC).", "BoltzTraP2, band interpolation and search for valleys (8 atoms, 24 bands, 105 irreducible k-points): 9 s on 4 vCPUs (AMD EPYC).", "Together these used 16 vCPU-minutes."]}}